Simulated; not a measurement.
{"formula": "SrRuO3", "space_group": "Cmcm", "property": "orbital make-up of the electronic states", "method": {"name": "r²SCAN, with Löwdin's projections of the states", "program": "our DFT code", "known_error": "In our tests on 61 crystals, our DFT code and VASP agreed within 0.05 eV on a centre and 1 point on a share nine times in ten, but another choice of orbitals often changes a share by 10 to 60% of itself, and typically moves a centre by 0.1 eV, or by 0.3 for an early metal's d and 0.7 for a metal's p."}, "notes": ["Our DFT code projects the states on free atoms' orbitals, made orthogonal by Löwdin's method, and our own script averages over energy, so counts and shares are approximate.", "A shell's centre is the mean energy of the middle 80% of its filled states, over all its element's atoms, and its marks are the means around their 10% and 90% points. Its count includes its share of the bonds, so a formally empty shell has one too.", "What a shell has below the lowest energy that is counted, as in the 2s bands of N, O and F, is left out, so its count can be short.", "Energies are from the valence-band top, and states are counted down to −12 eV. A shell may have gaps between its marks, so its centre is a mean and needn't be a level. Weight in a distant band can pull a mark far out, and the centre too.", "The shares of the highest filled and the lowest empty state are means over any states that are degenerate with them. Those within 0.3 eV can differ, since a flatter band nearby can outweigh that state.", "The rest of the states lies in shells that aren't named, such as most elements' outer s, or in no orbital, as between the atoms. Most metals' empty p shells aren't projected on, so their neighbours' counts and shares take in part of that weight.", "The empty d shell of Sr is projected on for the shares, and not for the counts.", "The d shell of Sr is wide enough to take in part of the neighbours' states, so its weight in the filled states can be too high.", "The remaining notes are on the crystal's structure and ground state.", "r²SCAN can choose the wrong magnetic order, or give one to a crystal that really has none."], "caution": "The crystal's structure or ground state is in some doubt; see the notes after the results.", "structure": {"cell": {"a": 3.203, "b": 10.173, "c": 7.458}, "sites": [["Sr", "4c", 0, 0.2497, 0.25], ["Ru", "4a", 0, 0, 0], ["O", "4c", 0, 0.9441, 0.25], ["O", "8f", 0, 0.3784, 0.5447]], "relaxed_in": "r²SCAN", "starting_structure": "a calculated one from the Materials Project"}, "values": {"filled_shells": {"Ru 4d": {"electrons_per_atom": 5.9, "centre_eV": -3.41, "lower_mark_eV": -6.4, "upper_mark_eV": -0.4}, "O 2p": {"electrons_per_atom": 5.0, "centre_eV": -3.82, "lower_mark_eV": -6.1, "upper_mark_eV": -1.5}}, "shares_within_0.3_eV_of_the_valence_band_top_percent": {"Ru 4d": 62, "O 2p": 34, "Sr 4d": 2, "the rest": 2}, "shares_within_0.3_eV_of_the_conduction_band_bottom_percent": {"Ru 4d": 71, "O 2p": 25, "Sr 4d": 1, "the rest": 3}, "shares_of_the_highest_filled_state_percent": {"Ru 4d": 67, "O 2p": 29, "Sr 4d": 2, "the rest": 2}, "shares_of_the_lowest_empty_state_percent": {"Ru 4d": 73, "O 2p": 22, "the rest": 5}}, "ground_state": {"method": "r²SCAN", "program": "our DFT code", "energy_above_hull_meV_per_atom": 33, "magnetic_order": "antiferromagnetic"}, "notes_on_the_results": {"notes": ["The remaining notes are on the crystal's structure and ground state.", "The crystal lies 33 meV per atom above another structure of this formula, one from the Materials Project in space group Pnma.", "Without a U, the gap in r²SCAN of a compound with moments on an open d shell can be several times too narrow.", "The ground state leaves out spin–orbit coupling, which is strong on Ru, and can change or remove the moments, and with them the order and any gap."]}, "run_times": {"this_property": ["Our DFT code, r²SCAN single point with density of states, 2 runs (20 atoms, 120 k-points, 792-point k-mesh for the density of states, spin-polarised): 55 to 63 s each on 16 vCPUs (AMD EPYC).", "Of these, the runs added for the analysis of the shells (methods run: r²SCAN) used 17 vCPU-minutes.", "Of these, the runs added for the analysis of the band edges (methods run: r²SCAN) used 15 vCPU-minutes.", "A calculation may also rest on runs that weren't added for it."]}}